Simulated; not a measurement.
{"series": "Ions by the loss of Br from SbFₙBr, in the gas", "what_changes": "the number of F ligands, n", "about": "These values are gathered from the members' own records, and the series may have further members that aren't given here. A pair of members is compared in the methods that have both. The methods disagree on it if two put it in opposite orders, each by more than any stated margin, and it's otherwise too close to tell if one is within that margin. Signs are counted likewise. A percentage is null where the mean size is within the margin. Agreement between methods doesn't show that they're right.", "quantities": [{"quantity": "the threshold at 0 K of dissociative attachment, with the electron on what is lost, in eV", "methods_and_checks": ["A threshold is the least energy that an electron has to bring for the parts at rest, with no barrier or resonance calculated, and a negative one means that the step gives out energy. Single points in PySCF, in a triple-zeta basis with diffuse functions (quadruple zeta for CCSD(T)), on ωB97X-D3(BJ) structures, with a shared spin–orbit shift and, unless the value is vertical, zero-point energy. A member may never have been made. Each ion has the lowest form that any start reached. Other isomers weren't searched for, and may lie lower. Thresholds of attachment aren't checked against measurements."], "members": [{"member": "e⁻ + SbBr → Sb + Br⁻", "ωB97M-V": -0.65, "PBE0-D3(BJ)": -0.55, "r²SCAN-D4": -0.57, "B2GP-PLYP-D3(BJ)": -0.62, "CCSD(T)": -0.79}, {"member": "e⁻ + SbFBr → SbF + Br⁻", "ωB97M-V": -0.51, "PBE0-D3(BJ)": -0.41, "r²SCAN-D4": -0.43, "B2GP-PLYP-D3(BJ)": -0.47, "CCSD(T)": -0.56}, {"member": "e⁻ + SbF2Br → SbF2 + Br⁻", "ωB97M-V": -0.3, "PBE0-D3(BJ)": -0.21, "r²SCAN-D4": -0.21, "B2GP-PLYP-D3(BJ)": -0.23, "CCSD(T)": -0.25}], "agreement": {"margin": 0.05, "all methods": {"on_each_member's_sign": {"agree": 3, "disagree": 0}, "on_each_pair's_order": {"agree": 3, "disagree": 0}}, "PBE0-D3(BJ) against ωB97M-V": {"on_each_member's_sign": {"agree": 3, "disagree": 0}, "on_each_pair's_order": {"agree": 3, "disagree": 0}, "mean_difference": 0.0967, "mean_absolute_difference_as_percent_of_the_mean_size": 19.9, "mean_absolute_difference_in_changes_between_members_as_percent_of_their_mean_size": 2.9}, "r²SCAN-D4 against ωB97M-V": {"on_each_member's_sign": {"agree": 3, "disagree": 0}, "on_each_pair's_order": {"agree": 3, "disagree": 0}, "mean_difference": 0.0833, "mean_absolute_difference_as_percent_of_the_mean_size": 17.1, "mean_absolute_difference_in_changes_between_members_as_percent_of_their_mean_size": 2.9}, "B2GP-PLYP-D3(BJ) against ωB97M-V": {"on_each_member's_sign": {"agree": 3, "disagree": 0}, "on_each_pair's_order": {"agree": 3, "disagree": 0}, "mean_difference": 0.0467, "mean_absolute_difference_as_percent_of_the_mean_size": 9.6, "mean_absolute_difference_in_changes_between_members_as_percent_of_their_mean_size": 11.4}, "CCSD(T) against ωB97M-V": {"on_each_member's_sign": {"agree": 3, "disagree": 0}, "on_each_pair's_order": {"agree": 3, "disagree": 0}, "mean_difference": -0.0467, "mean_absolute_difference_as_percent_of_the_mean_size": 16.4, "mean_absolute_difference_in_changes_between_members_as_percent_of_their_mean_size": 54.3}}}, {"quantity": "the threshold at 0 K of dissociative ionisation, in eV", "methods_and_checks": ["A threshold is the least energy that an electron has to bring for the parts at rest, with no barrier or resonance calculated, and a negative one means that the step gives out energy. Single points in PySCF, in a triple-zeta basis with diffuse functions (quadruple zeta for CCSD(T)), on ωB97X-D3(BJ) structures, with a shared spin–orbit shift and, unless the value is vertical, zero-point energy. A member may never have been made. Each ion has the lowest form that any start reached. Other isomers weren't searched for, and may lie lower. The check that follows covers only the members that are marked as within it. On 16 measured thresholds of dissociative ionisation (of halomethanes, three hydrides and three carbonyls), ωB97M-V is off by a mean of 0.25 eV (2.1%), which passes the limit of 3% that was set beforehand, as do its trends."], "members": [{"member": "e⁻ + SbBr → Sb⁺ + Br + 2 e⁻", "note": "One determinant may give only part of the spin–orbit lowering of the free Sb⁺, so thresholds that produce it may be too high.", "ωB97M-V": 11.16, "PBE0-D3(BJ)": 11.45, "r²SCAN-D4": 11.63, "B2GP-PLYP-D3(BJ)": 11.22, "CCSD(T)": 11.18}, {"member": "e⁻ + SbFBr → SbF⁺ + Br + 2 e⁻", "ωB97M-V": 11.29, "PBE0-D3(BJ)": 11.52, "r²SCAN-D4": 11.63, "B2GP-PLYP-D3(BJ)": 11.34, "CCSD(T)": 11.3}, {"member": "e⁻ + SbF2Br → SbF2⁺ + Br + 2 e⁻", "ωB97M-V": 11.58, "PBE0-D3(BJ)": 11.76, "r²SCAN-D4": 11.82, "B2GP-PLYP-D3(BJ)": 11.63, "CCSD(T)": 11.6}], "agreement": {"margin": 0.05, "all methods": {"on_each_member's_sign": {"agree": 3, "disagree": 0}, "on_each_pair's_order": {"agree": 2, "disagree": 0, "too_close_to_tell": 1}}, "PBE0-D3(BJ) against ωB97M-V": {"on_each_member's_sign": {"agree": 3, "disagree": 0}, "on_each_pair's_order": {"agree": 3, "disagree": 0}, "mean_difference": 0.233, "mean_absolute_difference_as_percent_of_the_mean_size": 2.1, "mean_absolute_difference_in_changes_between_members_as_percent_of_their_mean_size": 26.2}, "r²SCAN-D4 against ωB97M-V": {"on_each_member's_sign": {"agree": 3, "disagree": 0}, "on_each_pair's_order": {"agree": 2, "disagree": 0, "too_close_to_tell": 1}, "mean_difference": 0.35, "mean_absolute_difference_as_percent_of_the_mean_size": 3.1, "mean_absolute_difference_in_changes_between_members_as_percent_of_their_mean_size": 54.8}, "B2GP-PLYP-D3(BJ) against ωB97M-V": {"on_each_member's_sign": {"agree": 3, "disagree": 0}, "on_each_pair's_order": {"agree": 3, "disagree": 0}, "mean_difference": 0.0533, "mean_absolute_difference_as_percent_of_the_mean_size": 0.5, "mean_absolute_difference_in_changes_between_members_as_percent_of_their_mean_size": 2.4}, "CCSD(T) against ωB97M-V": {"on_each_member's_sign": {"agree": 3, "disagree": 0}, "on_each_pair's_order": {"agree": 3, "disagree": 0}, "mean_difference": 0.0167, "mean_absolute_difference_as_percent_of_the_mean_size": 0.1, "mean_absolute_difference_in_changes_between_members_as_percent_of_their_mean_size": 2.4}}}, {"quantity": "the threshold at 0 K of dissociative attachment, with the electron on what remains, in eV", "methods_and_checks": ["A threshold is the least energy that an electron has to bring for the parts at rest, with no barrier or resonance calculated, and a negative one means that the step gives out energy. Single points in PySCF, in a triple-zeta basis with diffuse functions (quadruple zeta for CCSD(T)), on ωB97X-D3(BJ) structures, with a shared spin–orbit shift and, unless the value is vertical, zero-point energy. A member may never have been made. Each ion has the lowest form that any start reached. Other isomers weren't searched for, and may lie lower. Thresholds of attachment aren't checked against measurements."], "members": [{"member": "e⁻ + SbBr → Sb⁻ + Br", "ωB97M-V": 1.51, "PBE0-D3(BJ)": 1.66, "r²SCAN-D4": 1.68, "B2GP-PLYP-D3(BJ)": 1.64, "CCSD(T)": 1.49}, {"member": "e⁻ + SbFBr → SbF⁻ + Br", "ωB97M-V": 1.41, "PBE0-D3(BJ)": 1.58, "r²SCAN-D4": 1.66, "B2GP-PLYP-D3(BJ)": 1.55, "CCSD(T)": 1.44}, {"member": "e⁻ + SbF2Br → SbF2⁻ + Br", "ωB97M-V": 1.52, "PBE0-D3(BJ)": 1.72, "r²SCAN-D4": 1.85, "B2GP-PLYP-D3(BJ)": 1.67, "CCSD(T)": 1.61}], "agreement": {"margin": 0.05, "all methods": {"on_each_member's_sign": {"agree": 3, "disagree": 0}, "on_each_pair's_order": {"agree": 1, "disagree": 0, "too_close_to_tell": 2}}, "PBE0-D3(BJ) against ωB97M-V": {"on_each_member's_sign": {"agree": 3, "disagree": 0}, "on_each_pair's_order": {"agree": 2, "disagree": 0, "too_close_to_tell": 1}, "mean_difference": 0.173, "mean_absolute_difference_as_percent_of_the_mean_size": 11.7, "mean_absolute_difference_in_changes_between_members_as_percent_of_their_mean_size": 45.5}, "r²SCAN-D4 against ωB97M-V": {"on_each_member's_sign": {"agree": 3, "disagree": 0}, "on_each_pair's_order": {"agree": 1, "disagree": 0, "too_close_to_tell": 2}, "mean_difference": 0.25, "mean_absolute_difference_as_percent_of_the_mean_size": 16.9, "mean_absolute_difference_in_changes_between_members_as_percent_of_their_mean_size": 145.5}, "B2GP-PLYP-D3(BJ) against ωB97M-V": {"on_each_member's_sign": {"agree": 3, "disagree": 0}, "on_each_pair's_order": {"agree": 2, "disagree": 0, "too_close_to_tell": 1}, "mean_difference": 0.14, "mean_absolute_difference_as_percent_of_the_mean_size": 9.5, "mean_absolute_difference_in_changes_between_members_as_percent_of_their_mean_size": 18.2}, "CCSD(T) against ωB97M-V": {"on_each_member's_sign": {"agree": 3, "disagree": 0}, "on_each_pair's_order": {"agree": 1, "disagree": 0, "too_close_to_tell": 2}, "mean_difference": 0.0333, "mean_absolute_difference_as_percent_of_the_mean_size": 3.2, "mean_absolute_difference_in_changes_between_members_as_percent_of_their_mean_size": 100.0}}}]}